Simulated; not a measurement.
{"formula": "Na7Co2O6", "space_group": "C2/c", "property": "the band gap as a Kohn–Sham gap plus an explicit derivative discontinuity", "method": {"name": "the GLLB-SC potential, starting from the crystal as relaxed in r²SCAN", "program": "GPAW 26.7.0", "in_general": "Kuisma and colleagues' potential (2010) models exact exchange, and jumps when an electron is added. It runs self-consistently on the ground state's structure, in any antiferromagnetic order, without spin–orbit coupling. Against measured gaps (Tran and Blaha's list, 2017), at measured cells, ours err by 0.35 eV without bias for 29 common s–p semiconductors. They average 0.8 eV too high for 19 wide-gap insulators, and 0.9 too low for four copper(I) compounds. GPAW gives the levels and the discontinuity, and our own scripts find the band edges. Any check in JDFTx uses pseudopotentials from an atomic solver of our own, since it can't read GPAW's files.", "caveats": ["The ground state's runs didn't search the filling of the open d or f shell, so a state of lower energy, perhaps with a gap, may have been missed."]}, "values": {"band_gap_in_GLLB-SC_in_eV": null, "excess_of_the_least_direct_gap_over_the_band_gap_in_GLLB-SC_in_eV": null}, "structure": {"cell": {"a": 14.561, "b": 5.709, "c": 10.491, "beta": 105.27}, "sites": [["Na", "4e", 0, 0.0727, 0.25], ["Na", "8f", 0.0598, 0.362, 0.6508], ["Na", "8f", 0.1678, 0.4071, 0.4053], ["Na", "8f", 0.2251, 0.0343, 0.8069], ["Co", "8f", 0.1249, 0.1143, 0.0388], ["O", "8f", 0.0955, 0.2301, 0.8749], ["O", "8f", 0.1209, 0.2712, 0.1883], ["O", "8f", 0.1751, 0.1739, 0.5838]], "relaxed_in": "r²SCAN", "starting_structure": "a measured one from the Crystallography Open Database"}, "notes_on_the_results": {"notes": ["Band gap in GLLB-SC, by GPAW, on the structure and in the magnetic order that r²SCAN gave: not settled, since the electrons did not reach self-consistency."]}, "run_times": {"this_calculation": ["GPAW, GLLB-SC ground state and band-edge search, with its SCF unconverged (30 atoms, 60 k-points, spin-polarised): 70 min on 16 vCPUs (Intel Xeon)."]}}